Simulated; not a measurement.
{"formula": "CdZnTe2", "space_group": "P3m1", "property": "point defect", "of": {"defect": "interstitial H"}, "method": {"name": "HSE06 supercell at one k-point, with the atoms held where r²SCAN+rVV10 left them after a search in PBEsol, and corrected for its size", "program": "VASP 6.6.1, with our DFT code for the band gap and the permittivities, and pydefect 0.10.1 for the correction", "known_error": "Hydrogen's levels were 0.09 eV from measured ones on average in eight semiconductors."}, "notes": ["Charges from +1 to −1 were calculated, in a supercell of 48 atoms whose images lie 11.5 Å apart. There, at one mean-value k-point, away from Γ, VASP relaxed twelve defect structures with PBEsol, and then, with r²SCAN+rVV10, the best at each charge that the defect held. A relaxation stops, often at its first step in the second functional, once it is predicted to gain under 4 meV more in the first or 8 meV in the second, and that gain is counted. One that runs out of steps may have up to 50 meV left. The size correction (after Kumagai and Oba) uses a static permittivity of 10.1 to 10.5 by axis.", "Only its likeliest places were calculated, so a lower one may have been missed. Only the nearest neighbours are listed, so longer bonds may be left out.", "The remaining notes are on the crystal's structure and ground state.", "The gap in r²SCAN+rVV10 is typically 20 to 30% too narrow, by our tests.", "With spin–orbit coupling a gap in r²SCAN+rVV10 is usually too narrow, so it needn't be nearer the real one than the gap without."], "structure": {"cell": {"a": 4.434, "c": 7.355}, "sites": [["Cd", "1a", 0, 0, 0], ["Zn", "1b", "1/3", "2/3", 0.4924], ["Te", "1a", 0, 0, 0.3819], ["Te", "1b", "1/3", "2/3", 0.8508]], "relaxed_in": "r²SCAN+rVV10", "starting_structure": "a calculated one from the Alexandria database"}, "values": {"host_band_gap_eV": 1.69, "stable_charges": [1, -1], "transition_levels": [{"charges": "+1/-1", "above_valence_band_eV": 1.04, "below_conduction_band_eV": 0.65}]}, "ground_state": {"method": "r²SCAN+rVV10", "program": "our DFT code", "energy_above_hull_meV_per_atom": 25, "magnetic_order": "none"}, "notes_on_the_results": {"notes": ["VASP then ran HSE06 on four of the defect's structures and on the perfect cell, with the atoms held. Those are the states that were stable in r²SCAN or might become so, and the hybrid hasn't tested any other charge. The valence-band top is the perfect cell's highest level, moved by r²SCAN's step from its k-point to the true top, and the gap of 1.7 eV is HSE06's by our DFT code. These values leave out spin–orbit coupling, which narrows the ground state's gap by 0.27 eV.", "As the Fermi level rises through the gap, the defect's charge goes from +1 to −1. (+1/−1) lies 1.04 eV above the valence-band top and 0.65 eV below the conduction-band bottom. It takes more than one electron at once (negative U), and there the charge 0 lies 0.32 eV higher.", "Counting from the valence-band top, the study from r²SCAN+rVV10's energies, in the same gap, has (+1/−1) at 0.87 eV.", "At a charge of +1, it has 1 Te at 1.69 Å, and one Zn atom has moved 0.7 Å away from it. At a charge of −1, it has 1 Zn at 1.55 Å, and one Zn atom has moved 1.4 Å towards it.", "The remaining notes are on the crystal's structure and ground state.", "Another structure of this formula, one from the Materials Project in space group I-42d, lies 22 meV per atom below the crystal."]}, "run_times": {"this_property": ["Our DFT code, r²SCAN single point, 2 runs (4 atoms): 3 s (75 k-points) and 6 s (375 k-points) on 4 vCPUs (AMD EPYC).", "Our DFT code, r²SCAN single point with band energies, 2 runs (4 atoms, 75 k-points): 4 s (bands at 7 k-points) and 7 s (bands at 68 k-points) on 4 vCPUs (AMD EPYC).", "Our DFT code, HSE06 single point (4 atoms, 144 k-points): 20 s on 16 vCPUs (AMD EPYC).", "Our DFT code, r²SCAN single point with band energies (4 atoms, 196 k-points, bands at 4 k-points): 6 s on 4 vCPUs (AMD EPYC).", "Our DFT code, r²SCAN DFPT Γ-point phonons, permittivity and Born charges with their ground state (4 atoms, 240 k-points, 756-point k-mesh for the density and further k-points of its own for the field's response): 38 s on 16 vCPUs (AMD EPYC).", "pydefect, finite-size charge corrections, 18 runs: 2 to 3 s each on 4 vCPUs (AMD EPYC), summing to 38 s.", "Its runs, timed or not, include those on the perfect crystal, and the semilocal search for the defect's structures."]}}